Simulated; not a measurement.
{"formula": "HgSe", "space_group": "P3_221", "property": "point defect", "of": {"defect": "interstitial Se"}, "method": {"name": "HSE06 supercell at one k-point, with the atoms held where r²SCAN+rVV10 left them after a search in PBEsol, and corrected for its size", "program": "VASP 6.6.1, with our DFT code for the band gap and the permittivities, and pydefect 0.10.1 for the correction", "known_error": "This sort of defect wasn't checked systematically, but donors' levels deeper than 0.1 eV were 0.3 eV from measured ones on average, and anion vacancies' 0.5 eV."}, "notes": ["Charges from +2 to −2 were calculated, in a supercell of 54 atoms whose images lie 12.3 Å apart. There, at one mean-value k-point, away from Γ, VASP relaxed 17 defect structures with PBEsol, and then, with r²SCAN+rVV10, the best at each charge that the defect held. A relaxation stops, often at its first step in the second functional, once it is predicted to gain under 4 meV more in the first or 8 meV in the second, and that gain is counted. One that runs out of steps may have up to 50 meV left. The size correction (after Kumagai and Oba) uses a static permittivity of 20 to 29 by axis.", "Only the nearest neighbours are listed, so longer bonds may be left out.", "The remaining notes are on the crystal's structure and ground state.", "Without spin–orbit coupling, a narrow gap in r²SCAN+rVV10 of a compound of Sb, Te, Hg or Tl can be too wide as well as too narrow."], "values": {"host_band_gap_eV": 1.42, "stable_charges": [2, 0], "further_charges_may_be_stable": true, "transition_levels": [{"charges": "+2/0", "above_valence_band_eV": 0.42, "below_conduction_band_eV": 1.0}]}, "structure": {"cell": {"a": 4.299, "c": 9.793}, "sites": [["Hg", "3a", 0.3041, 0, "2/3"], ["Se", "3b", 0.4857, 0, "1/6"]], "relaxed_in": "r²SCAN+rVV10", "starting_structure": "a calculated one from the Materials Project"}, "ground_state": {"method": "r²SCAN+rVV10", "program": "our DFT code", "energy_above_hull_meV_per_atom": 0, "magnetic_order": "none"}, "notes_on_the_results": {"notes": ["VASP then ran HSE06 on three of the defect's structures and on the perfect cell, with the atoms held. Those are the states that were stable in r²SCAN or might become so, and the hybrid hasn't tested any other charge. The valence-band top is the perfect cell's highest level, moved by r²SCAN's step from its k-point to the true top, and the gap of 1.4 eV is HSE06's by our DFT code. These values leave out spin–orbit coupling, which narrows the ground state's gap by 0.02 eV.", "As the Fermi level rises through the gap, the defect's charge goes from +2 to 0. (+2/0) lies 0.42 eV above the valence-band top and 1.00 eV below the conduction-band bottom. It takes more than one electron at once, but there the charge +1 lies 0.04 eV higher, so near that a negative U isn't shown. No negative state was found to be stable in the gap.", "Counting from the valence-band top, the study from r²SCAN+rVV10's energies, in the same gap, has (+2/+1) at 0.17 eV; (+1/0) at 0.39 eV.", "At a charge of 0, it has 1 Se at 2.39 Å and 2 Hg at 2.68 Å, and one Se atom has moved 1.1 Å away from it. At a charge of +2, it has 2 Se at 2.38 to 2.61 Å and 1 Hg at 2.56 Å, and one Hg atom has moved 1.2 Å away from it."]}, "run_times": {"this_property": ["Our DFT code, r²SCAN single point, 2 runs (6 atoms): 6 s (81 k-points) and 8 s (243 k-points) on 4 vCPUs.", "Our DFT code, r²SCAN single point with band energies, 5 runs (6 atoms): from 3 s (81 k-points, bands at 19 k-points) to 16 s (81 k-points, bands at 69 k-points) on 4 vCPUs, summing to 39 s.", "Our DFT code, HSE06 single point with band energies (6 atoms, 144 k-points, bands at 2 k-points): 47 s on 16 vCPUs (AMD EPYC).", "Our DFT code, r²SCAN DFPT Γ-point phonons, permittivity and Born charges with their ground state (6 atoms, 196 k-points, further k-points of its own for the field's response): 79 s on 4 vCPUs (AMD EPYC 9R45).", "pydefect, finite-size charge corrections, 17 runs: 2 s each on 4 vCPUs, summing to 34 s.", "Its runs, timed or not, include those on the perfect crystal, and the semilocal search for the defect's structures."]}}